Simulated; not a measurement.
{"formula": "Cs2PuBr5Cl", "space_group": "Cm", "property": "relaxed structure and formation energy", "method": {"name": "r²SCAN+U (U = 1 eV on Pu)", "program": "dft", "known_error": "On 18 oxides and halides of Np and Pu in our tests, each left out of the fit of its elements' energies, it missed measured formation enthalpies by 0.04 eV per atom on average, but, partly against estimated enthalpies, it put some halides 0.05 to 0.27 too low."}, "notes": ["A learned potential took the relaxation's first steps, and DFT finished it. No distortion of lower symmetry was looked for, except any that an order of spins or orbitals brings, so the crystal may be unstable against one.", "The values with spin–orbit coupling rest on a further run, with no atom moved and the spins started along c. All the others leave it out.", "The hull is built from a list of measured and predicted phases of these elements, in the same method. Most of those were relaxed by a learned potential and then loosely by DFT, which in a few left the potential's cell as it was.", "The energies of the metals with a U, and of O₂, F₂ and Cl₂, each have a shift that is fitted to measured formation enthalpies.", "The density takes Pu's mass number as 244.", "A label such as Cs1 counts that element's sites, in the structure's order.", "The formation energy is relative to bcc Cs, Pu's fitted energy, solid Br₂ and Cl₂'s fitted energy.", "Our list of phases has no other structure of this formula, so none was compared.", "The moments on plutonium are the spins alone, without the orbital moment, which opposes the spin and is usually as large or larger. The real moments on plutonium, and their order, may be quite different, or they may vanish.", "Plutonium has no stable isotope, so this crystal is radioactive.", "Its gap is called direct or indirect in the zone of the magnetic cell, which is twice as large as the crystal's primitive cell and folds its bands.", "The formation energy isn't corrected for spin–orbit coupling.", "In our tests on NpO₂ and PuO₂, the gap in r²SCAN+U was 0.9 to 1.4 eV too narrow (against the measured gaps in McCleskey et al., J. Appl. Phys. 113, 013515, 2013).", "r²SCAN+U can choose the wrong magnetic order, or give one to a crystal that really has none."], "caution": "Some of these results are doubtful; see the notes after them.", "values": {"formation_energy_eV_per_atom": -1.955, "energy_above_hull_meV_per_atom": 2, "band_gap_eV": 1.35, "gap_is_direct": false, "least_direct_gap_eV": 1.42, "density_g_per_cm3": 4.58, "volume_Å3_per_atom": 38.09, "magnetic_order": "antiferromagnetic", "kind_of_order_is_decided_in_this_method": false, "net_moment_μB_per_formula_unit": 0.0, "band_gap_with_spin_orbit_eV": 1.39, "dimensions_of_bonding": 3, "is_polar": true, "nearest_neighbours_Å": {"Pu–Cl": 2.59, "Pu–Br": 2.76, "Cs–Cl": 3.8}, "neighbours": {"Cs1 and Cs2": "2 Cl at 3.80 to 4.14 Å and 10 Br at 3.87 to 4.07 Å", "Pu": "1 Cl at 2.59 Å and 5 Br at 2.76 Å [PuClBr₅ octahedron]", "Br1, Br2 and Br3": "1 Pu at 2.76 Å and 4 Cs at 3.87 to 4.07 Å", "Cl": "1 Pu at 2.59 Å and 4 Cs (1 at 3.80, 2 at 3.91 and 1 at 4.14 Å)"}, "lowest_mixture_of_other_formulas": [{"formula": "Cs2PuBr6", "space_group": "Fm-3m", "share_of_atoms": 0.833, "formation_energy_eV_per_atom": -1.897, "structure_is_by_analogy": true}, {"formula": "Cs2PuCl6", "space_group": "P-3m1", "share_of_atoms": 0.167, "formation_energy_eV_per_atom": -2.257, "structure_is_from": "the Materials Project"}], "energy_above_that_mixture_meV_per_atom": 2}, "structure": {"cell": {"a": 13.516, "b": 7.815, "c": 7.933, "beta": 125.1}, "sites": [["Cs", "2a", 0, 0, 0], ["Cs", "2a", 0.498, 0, 0.4881], ["Pu", "2a", 0.2472, 0, 0.7392], ["Br", "2a", 0.4969, 0, 0.9995], ["Br", "4b", 0.2468, 0.2464, 0.9888], ["Br", "4b", 0.2518, 0.2475, 0.4949], ["Cl", "2a", 0.0133, 0, 0.4918]], "relaxed_in": "r²SCAN+U (U = 1 eV on Pu)", "before_relaxation": {"source": "a calculated one from the Alexandria database", "space_group": "I4mm", "cell": {"a": 8.019, "c": 11.265}, "sites": [["Cs", "4b", 0, 0.5, 0], ["Pu", "2a", 0, 0, 0.2484], ["Br", "2a", 0, 0, 0.4941], ["Br", "8c", 0.2441, 0.2441, 0.2502], ["Cl", "2a", 0, 0, 0.019]]}}, "notes_on_the_results": {"notes": ["The crystal's relaxation began in space group I4mm with 9 atoms in the primitive cell, and didn't keep that symmetry.", "The magnetic order is undecided, since the lowest states are too close to rank with confidence. The spins lie 7.8 Å or more apart and hardly couple, so they would be paramagnetic at all but the lowest temperatures.", "The gap depends on the order: in r²SCAN+U and on the same k-points, another state, with a net moment of 4.0 μB per formula unit, has a gap that is 0.08 eV narrower.", "Occupations of the f shells' natural orbitals, out of 1 for each spin, with U = 1 eV on Pu: Pu, majority 0.99 × 4, 0.22 × 2, 0.11 and minority 0.11 × 2, 0.09, 0.03 × 3, 0.00. These 5f orbitals are found without spin–orbit coupling, which would mix them, so the real states are combinations of them.", "The electrons with a U may settle in several states, and this is the lowest that a search found in this cell. The orbitals with a U have less symmetry than the starting structure, and the atoms were free to follow. An order of f orbitals can distort a crystal far more here than it really does."]}, "run_times": {"relaxation_and_ground_state": ["The learned potential PET-OMat, first guess at the structure, which DFT may not use (9 atoms): 13 s on 4 vCPUs (AMD EPYC).", "r²SCAN+U single point, 14 runs (spin-polarised): from 43 s (9 atoms, 30 k-points, light settings) to 3.2 min (18 atoms, 18 k-points, light settings) on 4 vCPUs (Intel Xeon), summing to 19 min.", "r²SCAN+U single point (18 atoms, 16 k-points, spin-polarised, light settings): 65 s on 16 vCPUs (Intel Xeon).", "r²SCAN+U search for the lowest filling of the orbitals, 3 runs (spin-polarised, light settings): from 41 s (18 atoms, 4 k-points) to 5.0 min (9 atoms, 2×2×2 k-mesh) on 4 vCPUs (Intel Xeon), summing to 7.2 min.", "r²SCAN+U relaxation (9 atoms, 3×3×3 k-mesh, spin-polarised, 19 steps): 13 min on 4 vCPUs (Intel Xeon).", "r²SCAN+U relaxation, 5 runs (spin-polarised): from 58 s (9 atoms, 3×3×3 k-mesh, 2 steps) to 3.0 min (9 atoms, 5×5×5 k-mesh, 2 steps) on 16 vCPUs, summing to 11 min.", "r²SCAN+U single point with band energies, 3 runs (18 atoms, spin-polarised): from 23 s (15 k-points, bands at 9 k-points) to 2.6 min (64 k-points, bands at 61 k-points) on 16 vCPUs, summing to 3.7 min.", "r²SCAN+U+SOC single point with band energies (18 atoms, 15 k-points, bands at 9 k-points): 4.3 min on 16 vCPUs (Intel Xeon).", "Together these used 7.9 vCPU-hours."]}}